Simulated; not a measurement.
{"formula": "Ni2P2O7", "space_group": "P2_1/c", "property": "altermagnetism and spin splitting", "method": {"name": "r²SCAN+U (U = 2.4 eV on Ni)", "program": "dft", "known_error": "Its classing of a given order agreed with a second analysis for all 137 antiferromagnets in our tests, so it is as sure as the calculated order and structure."}, "notes": ["These values belong to the calculated collinear order, which may well not be the real one, and another order would have others.", "The remaining notes are on the crystal's structure and ground state.", "In our tests on oxides of divalent Mn or Ni, the gap in r²SCAN with a U was mostly too narrow, by up to 1.8 eV.", "r²SCAN+U can choose the wrong magnetic order, or give one to a crystal that really has none."], "structure": {"cell": {"a": 4.474, "b": 9.902, "c": 5.209, "beta": 97.39}, "sites": [["Ni", "4e", 0.4031, 0.1565, 0.5818], ["P", "4e", 0.1426, 0.6119, 0.3428], ["O", "2a", 0, 0, 0], ["O", "4e", 0.1165, 0.2046, 0.2605], ["O", "4e", 0.2864, 0.5425, 0.1271], ["O", "4e", 0.3817, 0.6788, 0.5369]], "relaxed_in": "r²SCAN+U (U = 2.4 eV on Ni)", "starting_structure": "a measured one from the Crystallography Open Database"}, "values": {"is_altermagnet": false, "largest_spin_moment_within_a_sphere_μB": 1.74, "best_other_order_less_best_altermagnet_meV_per_magnetic_atom": -3.1}, "ground_state": {"method": "r²SCAN+U", "program": "dft", "energy_above_hull_meV_per_atom": 0, "magnetic_order": "antiferromagnetic"}, "notes_on_the_results": {"notes": ["In the calculated order, spins are parallel out to 3.20 Å, and opposed in all of the Ni–Ni pairs at 3.36 Å and in none at 4.47 Å. The real crystal's pattern can be another.", "It isn't an altermagnet, since an inversion takes one spin's atoms to the other's, which makes the two spins' bands the same at every k-point. Of the orders that were searched, the best altermagnet lies 3.1 meV per Ni higher. That compares the best order of each sort on the structure and k-points of the search's rougher runs, and so leaves out what each gains by relaxing."]}}